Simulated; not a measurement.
{"formula": "Ca2YPd3", "space_group": "Cmmm", "property": "plasma frequency and Fermi velocity", "method": {"name": "r²SCAN", "program": "The DFT code and BoltzTraP2 26.3.1", "known_error": "In our tests on 28 metals, its plasma frequencies missed the measured ones by 13% in the median and were mostly too high, most of all in the magnets Fe and FeSn, at 1.7 and 2.6 times the measured."}, "notes": ["BoltzTraP2 interpolated the bands from 380 irreducible k-points. The sums over the Fermi surface are at 300 K, without spin–orbit coupling. The plasma frequency is Drude's, unscreened. All electrons are taken to have one mean free path λ, which isn't calculated. Correlations that make electrons heavier are left out."], "structure": {"cell": {"a": 4.947, "b": 14.852, "c": 7.051}, "sites": [["Ca", "2a", 0, 0, 0], ["Ca", "2d", 0, 0, 0.5], ["Ca", "4i", 0, 0.3333, 0], ["Y", "4j", 0, 0.3366, 0.5], ["Pd", "4l", 0, 0.5, 0.2569], ["Pd", "8n", 0, 0.1728, 0.2689]], "relaxed_in": "r²SCAN", "starting_structure": "a calculated one from the Alexandria database"}, "values": {"plasma_frequency_eV": 4.72, "rms_fermi_velocity_1e5_m_per_s": 6.47, "resistivity_times_mean_free_path_1e-16_ohm_m2": 15.7, "lowest_plasma_frequency_eV": 4.68, "highest_plasma_frequency_eV": 4.76, "resistivity_times_mean_free_path_along_best_axis_1e-16_ohm_m2": 15.1, "resistivity_times_mean_free_path_along_worst_axis_1e-16_ohm_m2": 16.0}, "ground_state": {"method": "r²SCAN", "program": "dft", "energy_above_hull_meV_per_atom": 0, "magnetic_order": "none"}, "notes_on_the_results": {"notes": ["The plasma frequency is 4.76 eV along c, 4.71 along a and 4.68 along b, with a root mean square of 4.72. On their own k-mesh, these sums have 0.44 states per eV and atom at the Fermi level.", "The resistivity times λ is 15.1 × 10⁻¹⁶ Ω m² along c, 16.0 along a and 16.0 along b, with a harmonic mean of 15.7."]}, "run_times": {"this_property": ["r²SCAN single point with band energies, 5 runs (12 atoms, 200 k-points): from 16 s (bands at 70 k-points) to 25 s (bands at 320 k-points) on 16 vCPUs (AMD EPYC), summing to 1.7 min.", "BoltzTraP2, band interpolation and Boltzmann transport, 3 runs (12 atoms): from 6 s (6 bands, 70 irreducible k-points) to 7 s (6 bands, 380 irreducible k-points) on 4 vCPUs (Intel Xeon), summing to 20 s.", "Together these used 28 vCPU-minutes."]}}